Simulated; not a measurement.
{"formula": "MgZn3Se4", "space_group": "P-43m", "property": "a dopant's or impurity's charge states, levels and formation energy", "of": {"defect": "As on Mg's site"}, "series": ["Guests on Mg's site in MgZn3Se4 (P-43m)", "As on Mg's site in different crystals"], "results": {"r²SCAN": {"method": {"name": "r²SCAN supercell at one k-point, searched from several starting structures in PBEsol, corrected for its size, and set against HSE06's band edges, with the energies of the states that are stable or nearly so from a larger supercell of 96 atoms", "program": "VASP 6.6.1 for the supercells and the alignment of the band edges, and our DFT code for the host's permittivities, gap in HSE06 and competing phases, with our own scripts for the search, the relaxations and the size correction", "known_error": "As it's run here, against 16 measured levels of s and p elements on a site (12 in Si or Ge), this method was 0.09 eV off on average, or 7% of the gap (34% at worst), where guessing mid-gap is 31% off. That passed our mark. It gave no value for 2 more. The tests of the method as it's run here weren't blind: the calculation, and our rules for which values count, were refined after results on those cases had been seen, though nothing was fitted to them. Formation energies were checked only for 8 interstitial 3d metals in Si, and were 0.43 eV (16%) from measured ones on average, and mostly too low.", "formation_energies": "They are VASP's, all lowered by 0.01 eV, which is our DFT code's difference from it on single points at a charge of +1, each with its own elements. That is because VASP's PAW files here are lighter."}, "values": {"host_band_gap_in_HSE06_eV": 2.64, "stable_charges": [2, 1, 0, -1], "transition_levels": [{"charges": "+2/+1", "above_valence_band_eV": 0.33, "below_conduction_band_eV": 2.31}, {"charges": "+1/0", "above_valence_band_eV": 1.9, "below_conduction_band_eV": 0.74}, {"charges": "0/-1", "above_valence_band_eV": 2.26, "below_conduction_band_eV": 0.38}], "formation_energy_with_fermi_level_at_valence_band_top_eV": {"+3": -0.2, "+2": -0.34, "+1": -0.01, "0": 1.89, "-1": 4.15, "-2": 7.14, "-3": 10.32}, "formation_energy_with_fermi_level_in_mid_gap_eV": 1.31, "growth_for_these_energies": {"favours_the_defect": "most", "chemical_potentials_from_elements_at_0_K_eV": {"As": -0.01, "Mg": -2.72}, "in_equilibrium_with": ["the phases into which the crystal would decompose, in its place", "solid As₄Se₄ from the Materials Project", "solid MgSe from the Materials Project"]}, "unpaired_electrons": {"+2": 1, "+1": 0, "0": 1, "-1": 0}, "capture_of_a_carrier": {"charge_before": 0, "captures": "hole", "zero_phonon_line_eV": 1.9, "relaxation_energy_eV": 0.95, "mean_phonon_energy_meV": 13, "huang_rhys_factor": 71.2, "classical_barrier_to_nonradiative_capture_eV": 0.24, "emission_peak_if_radiative_eV": 0.95, "emission_width_at_300_K_eV": 0.53}}, "bader_charges": {"method": "Bader's partition of r²SCAN's density in our DFT code, on VASP's structures and spins, in units of e. They are usually much smaller than formal charges.", "by_the_cell's_charge": {"+2": {"guest": 0.65, "atom_that_it_replaces": 1.64, "nearest_neighbours": [{"element": "Se", "count": 4, "mean_charge": -0.58, "in_the_perfect_crystal": -1.04}]}, "+1": {"guest": 0.66, "atom_that_it_replaces": 1.64, "nearest_neighbours": [{"element": "Se", "count": 4, "mean_charge": -0.69, "in_the_perfect_crystal": -1.04}]}, "0": {"guest": 0.43, "atom_that_it_replaces": 1.64, "nearest_neighbours": [{"element": "Se", "count": 4, "mean_charge": -0.75, "in_the_perfect_crystal": -1.04}]}, "−1": {"guest": 0.2, "atom_that_it_replaces": 1.64, "nearest_neighbours": [{"element": "Zn", "count": 1, "mean_charge": 0.72, "in_the_perfect_crystal": 0.84}, {"element": "Se", "count": 3, "mean_charge": -0.76, "in_the_perfect_crystal": -1.04}]}}}, "second_code": {"method": "Our DFT code repeated the stable states in r²SCAN as single points on VASP's structures and spins, with its own PAW files and its own energies of the elements. It then searched each for a lower electronic state, with the spin free and the atoms held. The structures, the band edges, any change in a larger supercell and any hydrogen-like estimate are taken from the first calculation, so those aren't checked.", "levels_above_valence_band": {"(+2/+1)": {"VASP_eV": 0.33, "dft_eV": 0.34, "difference_as_percent_of_the_gap": 0.5}, "(+1/0)": {"VASP_eV": 1.9, "dft_eV": 1.9, "difference_as_percent_of_the_gap": 0.0}, "(0/−1)": {"VASP_eV": 2.26, "dft_eV": 2.26, "difference_as_percent_of_the_gap": -0.1}}, "formation_energy_from_the_elements_in_mid_gap": {"VASP_eV": 4.03, "dft_eV": 4.02, "difference_as_percent": -0.3}, "search_by_charge": {"+2": "It found no state more than 0.05 eV lower.", "+1": "It found no state more than 0.05 eV lower.", "0": "It found no state more than 0.05 eV lower.", "−1": "It found no state more than 0.05 eV lower."}}, "g0w0": {"method": "Our DFT code ran G₀W₀ from r²SCAN, without spin–orbit coupling, on the host's own cell, with a k-mesh of 3×3×3, and on the defect's closed shells, with the supercell's 48 sites and one k-point. A closed shell's quasiparticle gives the level with the atoms held, and our own code corrects that for the cell's size, taking its charge as a point. VASP's energy of the relaxation that follows is added where an electron leaves, and subtracted where one arrives. A level that takes several electrons at once is the mean of its steps. These levels weren't converged in the cell's size or checked against measurements, and a d or f level can depend strongly on the functional from which G₀W₀ starts.", "host's_gap_eV": 3.07, "levels": {"(+2/+1)": {"r²SCAN's_level_as_percent_of_HSE06's_gap": 12, "G₀W₀'s_level_above_its_valence_band_eV": 0.54, "as_percent_of_its_gap": 18, "steps": [{"from_charge": 1, "to_charge": 2, "G₀W₀'s_level_with_the_atoms_held_eV": 0.27, "r²SCAN's_relaxation_energy_eV": 0.28, "change_in_a_larger_supercell_eV": -0.01}]}, "(+1/0)": {"r²SCAN's_level_as_percent_of_HSE06's_gap": 72, "G₀W₀'s_level_above_its_valence_band_eV": 2.22, "as_percent_of_its_gap": 72, "steps": [{"from_charge": 1, "to_charge": 0, "G₀W₀'s_level_with_the_atoms_held_eV": 3.17, "r²SCAN's_relaxation_energy_eV": 0.96, "change_in_a_larger_supercell_eV": 0.01}]}, "(0/−1)": {"r²SCAN's_level_as_percent_of_HSE06's_gap": 86, "G₀W₀'s_level_above_its_valence_band_eV": 2.47, "as_percent_of_its_gap": 80, "steps": [{"from_charge": -1, "to_charge": 0, "G₀W₀'s_level_with_the_atoms_held_eV": 1.47, "r²SCAN's_relaxation_energy_eV": 0.93, "change_in_a_larger_supercell_eV": 0.07}]}}}}, "HSE06": {"method": {"name": "HSE06 supercell at one k-point, with the atoms relaxed from where r²SCAN left them after a search in PBEsol, and corrected for its size, with r²SCAN's changes of energy in a larger supercell of 96 atoms", "program": "Our DFT code, after the semilocal runs in VASP 6.6.1, with our own scripts for the search, the relaxations and the size correction", "known_error": "As it's run here, against 18 measured levels of s and p elements on a site (13 in Si or Ge), this method was 0.08 eV off on average, or 9% of the gap (36% at worst), and mostly too high, where guessing mid-gap is 32% off. That passed our mark. The tests of the method as it's run here weren't blind: the calculation, and our rules for which values count, were refined after results on those cases had been seen, though nothing was fitted to them."}, "values": {"host_band_gap_eV": 2.64, "stable_charges": [2, 1, 0, -1], "transition_levels": [{"charges": "+2/+1", "above_valence_band_eV": 0.37, "below_conduction_band_eV": 2.27}, {"charges": "+1/0", "above_valence_band_eV": 1.91, "below_conduction_band_eV": 0.73}, {"charges": "0/-1", "above_valence_band_eV": 2.3, "below_conduction_band_eV": 0.34}], "capture_of_a_carrier": {"charge_before": 0, "captures": "hole", "zero_phonon_line_eV": 1.91, "relaxation_energy_eV": 0.98, "mean_phonon_energy_meV": 15, "huang_rhys_factor": 66.2, "classical_barrier_to_nonradiative_capture_eV": 0.22, "emission_peak_if_radiative_eV": 0.94, "emission_width_at_300_K_eV": 0.54}}}, "DD-RSH-CAM": {"method": {"name": "DD-RSH-CAM supercell at one k-point, with the atoms relaxed from where r²SCAN left them after a search in PBEsol, and corrected for its size, with r²SCAN's changes of energy in a larger supercell of 96 atoms", "program": "Our DFT code, after the semilocal runs in VASP 6.6.1, with our own scripts for the search, the relaxations and the size correction", "known_error": "As it's run here, against 16 measured levels of s and p elements on a site (13 in Si or Ge), this method was 0.10 eV off on average, or 10% of the gap (42% at worst), and mostly too high, where guessing mid-gap is 31% off. That passed our mark. It gave no value for 2 more. The tests of the method as it's run here weren't blind: the calculation, and our rules for which values count, were refined after results on those cases had been seen, though nothing was fitted to them."}, "values": {"host_band_gap_eV": 3.37, "stable_charges": [3, 2, 1, 0, -1], "transition_levels": [{"charges": "+3/+2", "above_valence_band_eV": 0.38, "below_conduction_band_eV": 2.99}, {"charges": "+2/+1", "above_valence_band_eV": 0.76, "below_conduction_band_eV": 2.61}, {"charges": "+1/0", "above_valence_band_eV": 2.25, "below_conduction_band_eV": 1.12}, {"charges": "0/-1", "above_valence_band_eV": 2.75, "below_conduction_band_eV": 0.62}], "capture_of_a_carrier": {"charge_before": 0, "captures": "hole", "zero_phonon_line_eV": 2.25, "relaxation_energy_eV": 0.99, "mean_phonon_energy_meV": 15, "huang_rhys_factor": 64.9, "classical_barrier_to_nonradiative_capture_eV": 0.41, "emission_peak_if_radiative_eV": 1.27, "emission_width_at_300_K_eV": 0.54}}}}, "agreement": "The functionals r²SCAN, HSE06 and DD-RSH-CAM agree that this defect can turn positive (a donor level) or negative (an acceptor level), but not on its charges: in r²SCAN and HSE06 it is stable at a charge of +2, +1, 0 and −1; in DD-RSH-CAM at +3, +2, +1, 0 and −1. A level counts here however deep it is, and needn't dope the crystal. Of the levels that can be compared, (+2/+1) differs most: r²SCAN, HSE06 and DD-RSH-CAM put it 12%, 14% and 23% of the way up their gaps, and differ by 11% of the gap. These results aren't independent: the hybrids start from r²SCAN's structures and spins, or from each other's, and try no other charge, and r²SCAN takes HSE06's band edges.", "formation_energy_from_the_elements_in_mid_gap": {"about": "The guest comes from its element at 0 K, and any atom that it replaces returns to its own, so no compound limits their chemical potentials. The Fermi level is in the middle of HSE06's gap, and each method has its own lowest charge there. The elements have r²SCAN's structures and magnetic orders in each method, but for weak moments and moves worth under 0.05 eV, and any change that r²SCAN found in a larger supercell is added in each. Unless it's noted otherwise, the r²SCAN and rev-vdW-DF2 values are VASP's, shifted by our DFT code's difference from it on single points in r²SCAN. The HSE06 value comes from the same code and supercells as its levels, with no dispersion forces. The rev-vdW-DF2 value comes from single points in VASP on r²SCAN's structures and spins, at each charge within 0.5 eV of the lowest in r²SCAN. HSE06's and rev-vdW-DF2's formation energies haven't been checked against measurements.", "r²SCAN": {"program": "VASP, shifted towards our DFT code", "charge": 1, "energy_eV": 4.02}, "HSE06": {"program": "our DFT code", "charge": 1, "energy_eV": 4.0, "by_charge_with_fermi_level_at_valence_band_top_eV": {"+2": 2.31, "+1": 2.68, "0": 4.59, "−1": 6.89}}, "rev-vdW-DF2": {"program": "VASP, shifted towards our DFT code", "charge": 1, "energy_eV": 3.41}, "agreement": {"on_the_sign": "they agree", "spread_eV": 0.61, "spread_as_percent_of_the_mean_size": 16}}, "explaining_quantities": {"about": "These are for the first supercell, and the charges that came out stable, except those whose energy is only an estimate. Each functional relaxes from the last one's structure, and stops once it's predicted to gain under 8 meV more (16 in r²SCAN, after its first step), so distances may be a few hundredths of an Å off its own minimum, or still the last one's. One k-point can split bonds that should be equal, by as much as 6% for a soft centre in a narrow gap, and so a splitting of that size doesn't show a real distortion. A guest's move off its site may be false too. Orbitals are Kohn–Sham ones at the supercell's one k-point, which misses the band edges, and count from that functional's own valence-band top with no correction for the cell's charge, so they aren't transition levels. The nearest atoms needn't all be bonded.", "host_band_edges_on_r²SCAN's_structure_with_the_mean_potentials_aligned": {"r²SCAN": {"valence_band_top_eV": 0.0, "conduction_band_bottom_eV": 2.12}, "HSE06": {"valence_band_top_eV": -0.35, "conduction_band_bottom_eV": 2.29}}, "host_static_permittivity_in_r²SCAN_principal_values": [8.8, 8.8, 8.8], "r²SCAN": {"moments_and_shares": "within VASP's atomic spheres", "nearest_atoms_of_the_replaced_atom_Å": {"Se": [2.54, 2.54, 2.54, 2.54]}, "by_charge": {"+2": {"nearest_atoms_Å": {"Se": [2.52, 2.52, 2.52, 2.53]}, "guest_off_its_site_Å": 0.01, "largest_move_of_a_host_atom_Å": 0.12, "the_cell's_moment_μB": 1, "moment_on_the_guest_μB": 0.07, "highest_filled_orbital": {"eV": 0.1, "percent_on_the_guest": 16}, "lowest_empty_orbital": {"eV": 0.56, "percent_on_the_guest": 16}}, "+1": {"no_atom_moved_in_this_functional": true, "nearest_atoms_Å": {"Se": [2.59, 2.59, 2.6, 2.6]}, "guest_off_its_site_Å": 0.0, "largest_move_of_a_host_atom_Å": 0.06, "the_cell's_moment_μB": 0, "highest_filled_orbital": {"eV": 0.39, "percent_on_the_guest": 14}, "lowest_empty_orbital": {"eV": 2.45, "percent_on_the_guest": 42}}, "0": {"nearest_atoms_Å": {"Se": [2.6, 2.61, 2.61, 3.11]}, "guest_off_its_site_Å": 0.66, "largest_move_of_a_host_atom_Å": 0.21, "the_cell's_moment_μB": 1, "moment_on_the_guest_μB": 0.35, "highest_filled_orbital": {"eV": 1.09, "percent_on_the_guest": 46}, "lowest_empty_orbital": {"eV": 2.22, "percent_on_the_guest": 55}}, "-1": {"nearest_atoms_Å": {"Zn": [2.44], "Se": [2.62, 2.62, 2.68]}, "guest_off_its_site_Å": 0.82, "largest_move_of_a_host_atom_Å": 1.12, "the_cell's_moment_μB": 0, "highest_filled_orbital": {"eV": 1.0, "percent_on_the_guest": 31}, "lowest_empty_orbital": {"eV": 2.87, "percent_on_the_guest": 37}}}}, "HSE06": {"moments_and_shares": "Hirshfeld's and Voronoi's, in our DFT code", "nearest_atoms_of_the_replaced_atom_Å": {"Se": [2.54, 2.54, 2.54, 2.54]}, "by_charge": {"+2": {"nearest_atoms_Å": {"Se": [2.48, 2.48, 2.49, 2.49]}, "guest_off_its_site_Å": 0.01, "largest_move_of_a_host_atom_Å": 0.11, "the_cell's_moment_μB": 1, "moment_on_the_guest_μB": 0.08, "highest_filled_orbital": {"eV": 0.38, "percent_on_the_guest": 13}, "lowest_empty_orbital": {"eV": 1.25, "percent_on_the_guest": 14}}, "+1": {"nearest_atoms_Å": {"Se": [2.58, 2.58, 2.59, 2.59]}, "guest_off_its_site_Å": 0.0, "largest_move_of_a_host_atom_Å": 0.06, "the_cell's_moment_μB": 0, "highest_filled_orbital": {"eV": 0.57, "percent_on_the_guest": 12}, "lowest_empty_orbital": {"eV": 3.06, "percent_on_the_guest": 39}}, "0": {"nearest_atoms_Å": {"Se": [2.59, 2.59, 2.59, 3.06]}, "guest_off_its_site_Å": 0.65, "largest_move_of_a_host_atom_Å": 0.19, "the_cell's_moment_μB": 1, "moment_on_the_guest_μB": 0.6, "highest_filled_orbital": {"eV": 1.13, "percent_on_the_guest": 45}, "lowest_empty_orbital": {"eV": 2.78, "percent_on_the_guest": 52}}, "-1": {"nearest_atoms_Å": {"Zn": [2.47], "Se": [2.58, 2.59, 2.67]}, "guest_off_its_site_Å": 0.8, "largest_move_of_a_host_atom_Å": 1.1, "the_cell's_moment_μB": 0, "highest_filled_orbital": {"eV": 1.08, "percent_on_the_guest": 31}, "lowest_empty_orbital": {"eV": 3.53, "percent_on_the_guest": 34}}}}, "DD-RSH-CAM": {"moments_and_shares": "Hirshfeld's and Voronoi's, in our DFT code", "nearest_atoms_of_the_replaced_atom_Å": {"Se": [2.53, 2.53, 2.53, 2.53]}, "by_charge": {"+3": {"nearest_atoms_Å": {"Se": [2.36, 2.36, 2.36, 2.37]}, "guest_off_its_site_Å": 0.03, "largest_move_of_a_host_atom_Å": 0.19, "the_cell's_moment_μB": 0, "highest_filled_orbital": {"eV": -0.57, "percent_on_the_guest": 0}, "lowest_empty_orbital": {"eV": 1.92, "percent_on_the_guest": 16}}, "+2": {"nearest_atoms_Å": {"Se": [2.46, 2.46, 2.47, 2.48]}, "guest_off_its_site_Å": 0.02, "largest_move_of_a_host_atom_Å": 0.11, "the_cell's_moment_μB": 1, "moment_on_the_guest_μB": 0.09, "highest_filled_orbital": {"eV": 0.55, "percent_on_the_guest": 14}, "lowest_empty_orbital": {"eV": 1.89, "percent_on_the_guest": 14}}, "+1": {"no_atom_moved_in_this_functional": true, "nearest_atoms_Å": {"Se": [2.58, 2.58, 2.58, 2.59]}, "guest_off_its_site_Å": 0.0, "largest_move_of_a_host_atom_Å": 0.06, "the_cell's_moment_μB": 0, "highest_filled_orbital": {"eV": 0.69, "percent_on_the_guest": 12}, "lowest_empty_orbital": {"eV": 3.63, "percent_on_the_guest": 40}}, "0": {"nearest_atoms_Å": {"Se": [2.56, 2.57, 2.57, 3.02]}, "guest_off_its_site_Å": 0.65, "largest_move_of_a_host_atom_Å": 0.19, "the_cell's_moment_μB": 1, "moment_on_the_guest_μB": 0.6, "highest_filled_orbital": {"eV": 1.26, "percent_on_the_guest": 45}, "lowest_empty_orbital": {"eV": 3.39, "percent_on_the_guest": 51}}, "-1": {"nearest_atoms_Å": {"Zn": [2.51], "Se": [2.57, 2.58, 2.67]}, "guest_off_its_site_Å": 0.81, "largest_move_of_a_host_atom_Å": 1.05, "the_cell's_moment_μB": 0, "highest_filled_orbital": {"eV": 1.29, "percent_on_the_guest": 33}, "lowest_empty_orbital": {"eV": 4.21, "percent_on_the_guest": 34}}}}}, "structure": {"host": {"relaxed_in": "r²SCAN", "relaxed_by": "our DFT code", "cell": {"a": 5.738}, "sites": [["Mg", "1a", 0, 0, 0], ["Zn", "3c", 0, 0.5, 0.5], ["Se", "4e", 0.2562, 0.2562, 0.2562]], "starting_structure": "an ordered model of a disordered alloy, made by putting other elements into a structure from the Materials Project or the Crystallography Open Database and relaxing it with the learned potential PET-OMat"}, "defect_in_r²SCAN": {"supercell_vectors_Å": [[-5.738, -5.738, 5.738], [-5.738, 5.738, 5.738], [-5.738, 0.0, -11.475]], "the_16_nearest_atoms_from_the_guest_by_charge_Å": {"+2": [["Se", 1.46, 1.45, 1.45], ["Se", -1.46, -1.45, 1.46], ["Se", -1.46, 1.45, -1.46], ["Se", 1.47, -1.45, -1.46], ["Zn", -0.1, -2.89, -2.89], ["Zn", 0.1, -2.89, 2.89], ["Zn", 2.91, -2.89, 0.09], ["Zn", -2.9, 0.08, 2.9], ["Zn", -2.91, -2.9, -0.09], ["Zn", 2.91, 0.08, -2.91], ["Zn", 2.92, 2.9, -0.07], ["Zn", -2.92, 2.9, 0.06], ["Zn", -0.05, 2.9, 2.92], ["Zn", 0.06, 2.9, -2.92], ["Zn", 2.92, -0.09, 2.92], ["Zn", -2.92, -0.09, -2.92]], "+1": [["Se", 1.5, 1.49, 1.5], ["Se", -1.49, -1.51, 1.49], ["Se", 1.5, -1.51, -1.49], ["Se", -1.5, 1.49, -1.51], ["Zn", -2.89, 0.03, 2.88], ["Zn", -0.03, 2.88, 2.9], ["Zn", -0.05, -2.89, -2.89], ["Zn", 2.9, 2.88, -0.04], ["Zn", -2.9, 2.88, 0.03], ["Zn", 0.06, -2.9, 2.89], ["Zn", 0.03, 2.88, -2.9], ["Zn", -2.89, -2.9, -0.06], ["Zn", 2.9, 0.03, -2.9], ["Zn", -2.9, -0.06, -2.9], ["Zn", 2.9, -2.9, 0.05], ["Zn", 2.91, -0.06, 2.9]], "0": [["Se", 1.99, 1.19, 1.19], ["Se", -1.18, 1.19, -1.99], ["Se", -1.18, -2.0, 1.18], ["Se", 1.78, -1.8, -1.8], ["Zn", -2.51, -0.39, 2.5], ["Zn", 0.38, 2.51, 2.51], ["Zn", -2.51, 2.51, -0.39], ["Se", -3.87, 1.09, 1.08], ["Se", -1.1, 1.09, 3.87], ["Zn", 3.31, -0.43, 2.51], ["Zn", 3.3, 2.52, -0.43], ["Zn", 0.44, -3.31, 2.51], ["Zn", -2.51, -0.42, -3.32], ["Zn", 0.42, 2.51, -3.31], ["Zn", -2.51, -3.32, -0.44], ["Se", -1.1, 3.88, 1.1]], "-1": [["Zn", -1.71, -0.31, -1.71], ["Se", 2.04, -1.26, -1.05], ["Se", -1.04, -1.27, 2.04], ["Se", -1.13, 2.14, -1.15], ["Se", 1.96, 1.84, 1.95], ["Zn", -2.44, -2.64, 0.56], ["Zn", 0.57, -2.64, -2.46], ["Se", -3.8, -1.23, -0.91], ["Se", -0.92, -1.22, -3.81], ["Zn", -2.29, 0.37, 3.39], ["Zn", 3.39, 0.38, -2.3], ["Zn", -2.36, 3.35, 0.53], ["Zn", 0.54, 3.37, -2.37], ["Se", -0.96, -3.93, -0.97], ["Zn", 0.56, -2.52, 3.43], ["Zn", 3.43, -2.52, 0.55]]}}}, "notes": {"on all the methods": ["Charges from +3 to −3 were calculated, in a supercell of 48 atoms whose images lie 9.9 Å apart. There, at one mean-value k-point, away from Γ, VASP relaxed 84 defect structures with PBEsol, and then, with r²SCAN, the best at each charge that the defect held. A relaxation stops, often at its first step in the second functional, once it is predicted to gain under 4 meV more in the first or 8 meV in the second (16 after its first step), and that gain is counted. One that runs out of steps may have up to 50 meV left. The size correction (after Kumagai and Oba) uses a static permittivity of 8.8. Of the structures in PBEsol, 40 began from random distortions, at charges of +3, +2, +1, 0, −1 and −2. Where PBEsol left other forms near the best there, the lowest few were relaxed in r²SCAN too. Last, 14 in PBEsol began from the best structure of a nearby charge. That stage found no clearly lower state that is counted.", "Only the nearest neighbours are listed, so longer bonds may be left out.", "Every value leaves out spin–orbit coupling, which in r²SCAN narrows the host's gap by 0.12 eV (6%).", "The host was relaxed with its symmetry kept. On a coarser k-mesh that both codes took, VASP's gap with the supercell's PAW files differs from our DFT code's in HSE06 by −0.017 eV (−0.7%), and in DD-RSH-CAM by −0.040 eV (−1.2%).", "DD-RSH-CAM's share of exact exchange comes from the electronic permittivity in r²SCAN, and wasn't made self-consistent. Fitted to the screening in the random-phase approximation on r²SCAN's bands, its inverse range is 1.21 Å⁻¹.", "The search can still miss a lower structure. In 91 settled defects of a random sample, twelve further random starting structures at each charge that they held lowered the least energy at some Fermi level by over 0.1 eV in 11, in r²SCAN's first supercell. The median of those falls was 0.4 eV (17% of the gap), and the largest 1.9 eV. Counting unstable charges too, 27 of 424 states fell by over 0.1 eV. This record's values include no such further random structures.", "To scale any error here, 0.1 eV is 3.8% of this crystal's gap in HSE06. The tests and other runs of ours that the methods' notes cite mostly used earlier builds of the programs."], "on r²SCAN": ["Aligned by the mean electrostatic potential, HSE06's valence-band top lies 0.35 eV below r²SCAN's, and its conduction-band bottom 0.17 eV above r²SCAN's, whose gap is 2.12 eV with the supercell's settings. Unless it is said below, a deep level stays put while those edges move, so its depth changes by that edge's shift.", "With r²SCAN, VASP also relaxed the states that are stable or nearly so in a larger supercell, of 96 atoms whose images lie 14.1 Å apart, and corrected them likewise. That changed their energies by +0.01 eV at +3, −0.02 eV at +2, −0.03 eV at +1, −0.01 eV at 0 and +0.06 eV at −1. The results include those changes, while the structures and the relaxation that follows a capture are the first cell's. Any other charge takes the change of the nearest one that was repeated. Counting from the valence-band top, the first cell alone gave (+2/+1) at 0.34 eV; (+1/0) at 1.89 eV; (0/−1) at 2.19 eV.", "At a charge of +2, with one unpaired electron and 86% of the atoms' spin on four Se and one As, it has 4 Se at 2.52 Å, where Mg had 4 Se at 2.55 Å. At a charge of +1, it has 4 Se at 2.60 Å, where Mg had 4 Se at 2.55 Å. At a charge of 0, with one unpaired electron and 65% of the atoms' spin on one As, it has 4 Se at 2.60 to 3.11 Å, where Mg had 4 Se at 2.55 Å, and lies 0.7 Å off the site. At a charge of −1, it has 1 Zn at 2.44 Å and 3 Se at 2.62 to 2.68 Å, where Mg had 4 Se at 2.55 Å (of which 1 Se is now 3.32 Å away), and lies 0.8 Å off the site, and one Zn atom has moved 1.1 Å towards the defect's site.", "These energies put the crystal 14 meV per atom above its competing phases of other formulas, which is within the functional's error, so it is taken as level with them, which narrows the chemical potentials' range or fixes them.", "At a charge of 0 the defect can capture a hole from the valence-band top, which frees 1.90 eV. The atoms then move, by 6.6 amu^½ Å in mass-weighted distance, and give 0.95 eV to phonons, so the emission peaks at 0.95 eV. Of that relaxation, 0.10 eV is the correction for the cell's size, mostly for the ions' polarisation beyond it. The motion and its forces are only those within the cell. By the forces that set off that motion, the phonons' mean energy is 13 meV, and so the Huang–Rhys factor is 71. That makes the band 0.27 eV wide at half its height in the cold, and 0.53 eV at 300 K. The two states' parabolas cross 0.24 eV up, which is the classical barrier to capture without light. Any error in HSE06's gap passes into these energies. Stiff modes rule the phonons' mean energy, so the Huang–Rhys factor is a lower bound. In our tests of an earlier version of this method in GaN, emission peaks were 0.15 to 0.9 eV too low, or 4 to 26% of its gap.", "With the Fermi level less than 0.17 eV above the valence-band top its energy is below zero, so it would form until it had pushed the Fermi level back.", "At a charge of +3, where it isn't stable, the last carriers may be the band's own, which only so small a cell holds near the defect. The size correction reaches 1.8 eV in the first supercell, so the energy at a charge of +3 is less sure. The level (+2/+1) lies inside r²SCAN's own valence band, and would leave the gap if it moved with that edge to HSE06's. HSE06 often makes so wide a gap too narrow, by a few tenths of an eV or, in the widest, by over 2 eV, so levels may lie further from one edge or both than is given, and one just inside the true gap may be missed. The edges' error also passes into the formation energies of charged states, and of those with a shallow or localised carrier.", "The chemical potentials rest on energies at 0 K in r²SCAN, by our DFT code, of the elements, the host and any competing phases, each relaxed within its symmetry and searched for lower magnetic states in small cells. Those phases were picked from lists of known and predicted crystals by earlier calculations and learned potentials' estimates, so one may have been missed. Unmeasured cells that seem to be only the host with a little of the guest weren't counted.", "The formation energy depends only on the difference between the two chemical potentials, and other pairs may give the same.", "The potentials depend on a compound that is made of molecules, and is counted as a solid at 0 K. If it's a gas in a real growth, the defect's cost could differ by an eV or more."], "on HSE06": ["Our DFT code then relaxed the perfect cell and seven of the defect's structures in HSE06, on the same lattice. The perfect cell's atoms hardly moved. The valence-band top and the gap of 2.64 eV are HSE06's by our DFT code for the crystal's own cell, whose atoms were relaxed likewise, but on a k-mesh and with its symmetry kept. That hardly changed the gap.", "At each structure's end our DFT code searched for a lower electronic state, with the net spin free. The atoms were held in that search, so it can miss a state that is lower only once they have moved. For the states that count it found none more than 0.03 eV lower.", "With r²SCAN, VASP also relaxed the states that are stable or nearly so in a larger supercell, of 96 atoms whose images lie 14.1 Å apart, and corrected them likewise. That changed their energies by +0.01 eV at +3, −0.02 eV at +2, −0.03 eV at +1, −0.01 eV at 0 and +0.06 eV at −1. HSE06 wasn't run in that cell, and its energies at those charges are given the same changes. Any other charge takes the change of the nearest one that was repeated.", "As the Fermi level rises through the gap, the defect's charge goes from +2 to +1, then 0, then −1. (+2/+1) lies 0.37 eV above the valence-band top and 2.27 eV below the conduction-band bottom. (+1/0) lies 1.91 eV above the valence-band top and 0.73 eV below the conduction-band bottom. (0/−1) lies 2.30 eV above the valence-band top and 0.34 eV below the conduction-band bottom.", "Counting from the valence-band top, the study from r²SCAN's energies, in the same gap, has (+2/+1) at 0.33 eV; (+1/0) at 1.90 eV; (0/−1) at 2.26 eV.", "At a charge of +2, with one unpaired electron and 81% of the atoms' spin on four Se and one As, it has 4 Se at 2.48 Å, where Mg had 4 Se at 2.55 Å. At a charge of +1, it has 4 Se at 2.59 Å, where Mg had 4 Se at 2.55 Å. At a charge of 0, with one unpaired electron and 60% of the atoms' spin on one As, it has 4 Se at 2.59 to 3.06 Å, where Mg had 4 Se at 2.55 Å, and lies 0.6 Å off the site. At a charge of −1, it has 1 Zn at 2.47 Å and 3 Se at 2.58 to 2.67 Å, where Mg had 4 Se at 2.55 Å (of which 1 Se is now 3.28 Å away), and lies 0.8 Å off the site, and one Zn atom has moved 1.1 Å towards the defect's site.", "The defect's own relaxation in HSE06 gained 0.02 eV at +3, 0.02 eV at +2, 0.00 eV at +1, 0.01 eV at 0, 0.02 eV at −1, 0.03 eV at −2 and 0.02 eV at −3.", "At a charge of 0 the defect can capture a hole from the valence-band top, which frees 1.91 eV. The atoms then move, by 6.6 amu^½ Å in mass-weighted distance, and give 0.98 eV to phonons, so the emission peaks at 0.94 eV. Of that relaxation, 0.11 eV is the correction for the cell's size, mostly for the ions' polarisation beyond it. The motion and its forces are only those within the cell. By the forces that set off that motion, the phonons' mean energy is 15 meV, and so the Huang–Rhys factor is 66. That makes the band 0.28 eV wide at half its height in the cold, and 0.54 eV at 300 K. The two states' parabolas cross 0.22 eV up, which is the classical barrier to capture without light. Any error in HSE06's gap passes into these energies. Stiff modes rule the phonons' mean energy, so the Huang–Rhys factor is a lower bound. This hybrid's light, as it's calculated here, wasn't checked against measurement.", "HSE06 often makes so wide a gap too narrow, by a few tenths of an eV or, in the widest, by over 2 eV, so levels may lie further from one edge or both than is given, and one just inside the true gap may be missed."], "on DD-RSH-CAM": ["Our DFT code then relaxed the perfect cell and seven of the defect's structures in DD-RSH-CAM, on the same lattice. The perfect cell's atoms moved by up to 0.02 Å, which gained 0.03 eV, and the defect's structures were given the same moves beforehand. The valence-band top and the gap of 3.37 eV are DD-RSH-CAM's by our DFT code for the crystal's own cell, whose atoms were relaxed likewise, but on a k-mesh and with its symmetry kept. That widened the gap by 0.01 eV. DD-RSH-CAM's share of exact exchange falls from 100% at short range to 17% at long range, which is the inverse of the crystal's electronic permittivity, and is half way between at 0.4 Å.", "At each structure's end our DFT code searched for a lower electronic state, with the net spin free. The atoms were held in that search, so it can miss a state that is lower only once they have moved. For the states that count it found none more than 0.03 eV lower.", "With r²SCAN, VASP also relaxed the states that are stable or nearly so in a larger supercell, of 96 atoms whose images lie 14.1 Å apart, and corrected them likewise. That changed their energies by +0.01 eV at +3, −0.02 eV at +2, −0.03 eV at +1, −0.01 eV at 0 and +0.06 eV at −1. DD-RSH-CAM wasn't run in that cell, and its energies at those charges are given the same changes. Any other charge takes the change of the nearest one that was repeated.", "As the Fermi level rises through the gap, the defect's charge goes from +3 to +2, then +1, then 0, then −1. (+3/+2) lies 0.38 eV above the valence-band top and 2.99 eV below the conduction-band bottom. (+2/+1) lies 0.76 eV above the valence-band top and 2.61 eV below the conduction-band bottom. (+1/0) lies 2.25 eV above the valence-band top and 1.12 eV below the conduction-band bottom. (0/−1) lies 2.75 eV above the valence-band top and 0.62 eV below the conduction-band bottom.", "Counting from the valence-band top, the study from r²SCAN's energies, in HSE06's gap of 2.6 eV, has (+2/+1) at 0.33 eV; (+1/0) at 1.90 eV; (0/−1) at 2.26 eV. That puts (+2/+1) 2.31 eV, (+1/0) 0.74 eV and (0/−1) 0.38 eV below HSE06's conduction-band bottom.", "At a charge of +3, it has 4 Se at 2.36 Å, where Mg had 4 Se at 2.53 Å. At a charge of +2, with one unpaired electron and 82% of the atoms' spin on four Se and one As, it has 4 Se at 2.47 Å, where Mg had 4 Se at 2.53 Å. At a charge of +1, it has 4 Se at 2.58 Å, where Mg had 4 Se at 2.53 Å. At a charge of 0, with one unpaired electron and 60% of the atoms' spin on one As, it has 4 Se at 2.56 to 3.02 Å, where Mg had 4 Se at 2.53 Å, and lies 0.7 Å off the site. At a charge of −1, it has 1 Zn at 2.51 Å and 3 Se at 2.57 to 2.67 Å, where Mg had 4 Se at 2.53 Å (of which 1 Se is now 3.29 Å away), and lies 0.8 Å off the site, and one Zn atom has moved 1.0 Å towards the defect's site.", "At a charge of −3 it can rearrange, but the best such structure that was found misses being stable by 0.30 eV where it comes nearest: it has 2 Zn at 2.42 Å and 1 Se at 2.42 Å, where Mg had 4 Se at 2.53 Å (of which 3 Se are now 3.11 to 3.56 Å away), and lies 1.8 Å off the site, and one Se atom has moved 1.5 Å away from the defect's site.", "The defect's own relaxation in DD-RSH-CAM gained 0.02 eV at +3, 0.02 eV at +2, 0.00 eV at +1, 0.01 eV at 0, 0.04 eV at −1, 0.05 eV at −2 and 0.04 eV at −3.", "At a charge of 0 the defect can capture a hole from the valence-band top, which frees 2.25 eV. The atoms then move, by 6.7 amu^½ Å in mass-weighted distance, and give 0.99 eV to phonons, so the emission peaks at 1.27 eV. Of that relaxation, 0.11 eV is the correction for the cell's size, mostly for the ions' polarisation beyond it. The motion and its forces are only those within the cell. By the forces that set off that motion, the phonons' mean energy is 15 meV, and so the Huang–Rhys factor is 65. That makes the band 0.29 eV wide at half its height in the cold, and 0.54 eV at 300 K. The two states' parabolas cross 0.41 eV up, which is the classical barrier to capture without light. Any error in DD-RSH-CAM's gap passes into these energies. Stiff modes rule the phonons' mean energy, so the Huang–Rhys factor is a lower bound. This hybrid's light, as it's calculated here, wasn't checked against measurement."]}, "run_times": ["HSE06 single point, with a search for lower states, in our DFT code, 2 runs (48 atoms): 87 to 113 s each on 8 vCPUs (AMD EPYC, Intel Xeon).", "HSE06 relaxation, with a search for lower states, in our DFT code, 8 runs (48 atoms): 54 to 1,052 s each on 8 vCPUs (AMD EPYC, Intel Xeon).", "HSE06 band edges of the host in our DFT code (8 atoms): 8 s on 16 vCPUs (AMD EPYC).", "HSE06 relaxation of the host's own cell in our DFT code (8 atoms): 14 s on 8 vCPUs (AMD EPYC).", "HSE06 band edges of the host in our DFT code (8 atoms): 13 s on 8 vCPUs (AMD EPYC).", "DD-RSH-CAM single point, with a search for lower states, in our DFT code, 2 runs (48 atoms): 87 to 151 s each on 8 vCPUs (AMD EPYC).", "DD-RSH-CAM relaxation, with a search for lower states, in our DFT code, 8 runs (48 atoms): 108 to 971 s each on 8 vCPUs (AMD EPYC, Intel Xeon).", "DD-RSH-CAM band edges of the host in our DFT code (8 atoms): 13 s on 16 vCPUs (AMD EPYC).", "DD-RSH-CAM relaxation of the host's own cell in our DFT code (8 atoms): 32 s on 8 vCPUs (Intel Xeon).", "DD-RSH-CAM band edges of the host in our DFT code (8 atoms): 18 s on 8 vCPUs (Intel Xeon).", "HSE06 single point of a reference in our DFT code, 2 runs (2 atoms): 17 to 28 s each on 8 vCPUs (AMD EPYC).", "r²SCAN single point, with a search for lower states, in our DFT code, 5 runs (48 atoms): 40 to 168 s each on 8 vCPUs (AMD EPYC, Intel Xeon).", "r²SCAN single point of a reference in our DFT code, 2 runs (2 atoms): 3 to 5 s each on 8 vCPUs (AMD EPYC).", "G₀W₀ of the host in our DFT code (8 atoms): 21 s on 16 vCPUs (Intel Xeon).", "G₀W₀ of a doped supercell in our DFT code, 2 runs (48 atoms): 209 to 405 s each on 16 vCPUs (AMD EPYC, Intel Xeon)."]}